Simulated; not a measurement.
{"formula": "PbCuPuS3", "space_group": "P2_1/m", "property": "magnetic ordering temperature, exchange couplings and magnons", "method": {"name": "r²SCAN linear response, with a classical Monte Carlo", "program": "The DFT code and UppASD 6.0.2", "known_error": "Our tests had too few crystals with such spins to give its error."}, "notes": ["These values belong to the calculated collinear order, which may well not be the real one, and another order would have others.", "The spins are turned slightly, with all the electrons free to relax, and the energy is mapped on E = −Σ J e·e over pairs of unit vectors, so a positive J favours parallel spins.", "The response is on a k-mesh of 60 points, with 252 empty bands and a smearing of 0.05 eV.", "The Curie–Weiss temperature is much rougher than an ordering temperature, and can have the wrong sign where couplings compete.", "With the same couplings, quantum spins S would have mean-field and Curie–Weiss temperatures (S + 1)/S times as large as these classical ones.", "The remaining notes are on the crystal's structure and ground state.", "A partly filled 5f shell has several states in r²SCAN, and a calculation can end in one that is up to 0.1 eV per atom above the lowest, with another gap and another ranking of the magnetic orders. An order of the 5f electrons can distort a crystal far more here than it really does: in our tests it strained a cubic one by 3.5%.", "r²SCAN puts the filled 5f levels of plutonium too high and the empty ones too low, so the real gap may be much wider than r²SCAN's.", "The ground state's two gaps alone don't show whether spin–orbit coupling has inverted the bands.", "With spin–orbit coupling a gap in r²SCAN is usually too narrow, unless the bands are inverted, so it needn't be nearer the real one than the gap without.", "r²SCAN can choose the wrong magnetic order, or give one to a crystal that really has none."], "caution": "Some of these results are doubtful; see the notes after them.", "structure": {"cell": {"a": 4.001, "b": 10.538, "c": 6.78, "beta": 107.04}, "sites": [["Pb", "2e", 0.3144, 0.25, 0.4896], ["Cu", "2e", 0.5284, 0.25, 0.0572], ["Pu", "2a", 0, 0, 0], ["S", "2e", 0.9225, 0.25, 0.8544], ["S", "4f", 0.365, 0.5752, 0.7256]], "relaxed_in": "r²SCAN", "starting_structure": "a calculated one from the Alexandria database"}, "values": {"curie_temperature_K": null}, "ground_state": {"method": "r²SCAN", "program": "dft", "energy_above_hull_meV_per_atom": 15, "magnetic_order": "ferromagnetic", "kind_of_order_is_decided_in_this_method": false}, "notes_on_the_results": {"notes": ["Because of the f moments of Pu, none of the figures below is given as a value.", "In this calculation it is an insulator, with a gap of 0.49 eV. That is judged on a k-mesh, between whose points so narrow a gap may close. Its spins are Pu 5.01 μB, with what they induce around them. Spin–orbit coupling is left out, and the functional describes the f moments of Pu badly, so what follows may be far from the truth.", "The chief couplings in meV, each with the first atom's number of such neighbours: Pu–Pu +4.75 (2 at 4.00 Å), +6.60 (2 at 5.27 Å), +0.27 (2 at 8.84 Å).", "All of one atom's couplings add up to: Pu +23.8 meV. The model fades them out between 7 and 14 Å, and each sum is of the faded ones, though the chief couplings are given whole.", "In the model this order is stable against every small turn, so no spiral, canting or other order lies lower.", "In a classical Monte Carlo (UppASD) it orders at 51 K, against 92 K in mean field. The Curie–Weiss temperature is +92 K for these classical spins.", "Magnons, by UppASD's linear spin-wave theory without anisotropy: their band is 19 meV wide, and the stiffness D of ħω = Dq² is 20 meV Å², the geometric mean of three principal values that run from 2.4 to 76. That is an exchange stiffness A of 0.29 pJ/m.", "In our tests this response put near neighbours' couplings up to about 4 meV too far in favour of the order that it started from. With couplings as weak as these, that can decide whether the order is stable, and raise its temperature and its magnons' energies and speeds.", "The remaining notes are on the crystal's structure and ground state.", "The crystal's relaxation began in space group Cmcm with 12 atoms in the primitive cell, and didn't keep that symmetry.", "The ground state's moments on plutonium are the spins alone, without the orbital moments that spin–orbit coupling brings. The real moments on plutonium, and their order, may be quite different, or they may vanish.", "The magnetic order is undecided, since an order that lay near or below parallel spins in rougher runs has no final run on this structure.", "The gap depends on the magnetic order: on the k-points of the final runs in r²SCAN, an order with opposed spins at +6.6 meV per Pu has a gap about 0.3 eV wider than the given order's."]}, "run_times": {"this_property": ["r²SCAN single point (24 atoms, 36 k-points, spin-polarised, light settings): 4.4 min on 16 vCPUs (Intel Xeon).", "r²SCAN single point with exchange couplings (24 atoms, 60 k-points, spin-polarised): 54 min on 16 vCPUs (Intel Xeon).", "UppASD, classical Heisenberg Monte Carlo temperature scan with the model's ground state and spin waves (4 spins and 184 couplings per cell, supercells of some thousands of spins): 17 s on 16 vCPUs (Intel Xeon).", "Together these used 16 vCPU-hours."]}}